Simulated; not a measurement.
{"film": "amorphous In–Zn oxide (In:Zn = 1:5)", "defect": "none", "method": "Plane-wave PAW DFT in VASP 6.6.1, with the potentials In_d, Ga_d_GW, Zn, O and H, at 450 eV, in a periodic amorphous cell of about 72 metal atoms, made self-consistent at the one k-point (¼, ¼, ¼). Each run begins with a rough one in PBEsol, which in a charged cell gives a BRMIX warning, as it starts from neutral atoms. Every run is a single point at a structure that r²SCAN relaxed in our DFT code, in a cell that a learned potential had quenched. r²SCAN and LAK are meta-GGAs, and HSE06 is a screened hybrid. A shift is a core electron's binding energy, as XPS sees it, less its element's mean in the perfect cell. An initial-state shift has no hole, and is that of the depth of r²SCAN's 1s level, for the metals too. A shift with the hole comes from the cost in total energy of taking an electron from one atom's O 1s, In 3d, Ga 2p or Zn 2p shell and out of the cell, while the valence electrons relax, without spin, and the atoms and the other core electrons are held. That cost less the 1s level's depth is set against its mean over eight O, or two atoms of that metal, drawn at random from the perfect cell, and the difference is added to the initial-state shift. So a cell's drawn atoms of one element have the same mean shift in every method, and the methods' agreement on the metals is partly by construction. The crystals were relaxed in r²SCAN in VASP, and then run likewise. In, Ga and Zn count as bonded to O within 2.65, 2.35 and 2.5 Å, and to H within 2.45, 2.2 and 2.25, and H to O within 1.3.", "film's_making": "The film is modelled by 6 cubic, periodic and stoichiometric cells of 150 atoms, with no surface and no hydrogen of their own. A learned potential cooled each from a melt, at 30 K/ps from 1,900 to 700 K, at no pressure. Most compositions were cooled more slowly, but those like this one then tend to crystallise. 2 more of this film's cells were dropped for beginning to crystallise. r²SCAN relaxed the cells to zero pressure, though a cube keeps a shear stress of about 1 GPa, and aged them: it put a vacancy (neutral, and +2) or a proton at each O, or a hydride beside each metal atom, relaxed, undid that and relaxed again, and kept any form that was over 0.04 eV lower with no O–O or metal–metal bond. A wider search can still find lower ones. A sputtered or ALD film isn't made so, and its structure may differ.", "known_errors": "An initial-state shift can have the wrong sign beside a defect: in our first 450 or so defects, r²SCAN's hole added 0.4 to 1.0 eV at a hydroxyl, and took 0.3 to 1.0 eV from a metal with trapped electrons, 0.2 ± 0.1 from a hydride's metal and 0.1 ± 0.2 from an O beside a vacancy. Beside a charged defect that was alone, with no free carriers, the shifts would be roughly 0.2 eV higher for each positive charge and lower for each negative one, which can be 100% of them, and that isn't added. The few drawn atoms leave the zero of the shifts with a hole unsure by about 0.04 eV, or 8% of a shift of 0.5 eV. In five defects' cells, a cutoff of 600 eV or four k-points moved r²SCAN's shifts by at most 0.01 eV, or 2% of their mean size. Between gases, such shifts were within about 5% of those of PySCF with all electrons, though each metal had only two or three gases. No larger cell was tried, and no second code has repeated a film.", "lab_check": "Against hydroxyls' measured O 1s shifts in eight crystalline hydroxides and oxyhydroxides, r²SCAN's were 14% (0.16 eV) off on average, mostly too small, which passes our bar of 25%. LAK's and HSE06's were 12% off. In amorphous InGaZnO₄, ZnGa₂O₄ and ZnAl₂O₄, seven separations of O 1s from a metal's line, less the same in that metal's own oxide, were 92% (0.23 eV) off in r²SCAN, which misses that bar, though the sources themselves scatter by 0.1 to 0.3 eV. The shifts of metal–metal bonds in GaSe and InSe had the right sign and were 33% too small, but are too few for a test. No shift at a vacancy or a hydride was checked.", "series": "XPS shifts: perfect cells of amorphous In–Zn oxide (In:Zn = 1:5)", "cell": {"name": "cell 2", "atoms": "In12 Zn60 O78", "side_Å": 12.24, "film's_density_g/cm³": 5.92}, "atoms": [{"line": "In 3d of atom 3", "neighbours": "O at 2.07, 2.10, 2.12, 2.13 and 2.15 Å; nearest metal Zn at 3.04 Å", "initial-state_shift_in_r²SCAN_eV": -0.16, "shift_with_the_hole_eV": {"r²SCAN": -0.17, "LAK": -0.16, "HSE06": -0.14}}, {"line": "In 3d of atom 4", "neighbours": "O at 2.04, 2.08, 2.12, 2.13 and 2.20 Å; nearest metal Zn at 2.86 Å", "initial-state_shift_in_r²SCAN_eV": -0.56, "shift_with_the_hole_eV": {"r²SCAN": -0.56, "LAK": -0.57, "HSE06": -0.58}}, {"line": "Zn 2p of atom 28", "neighbours": "O at 1.94, 1.98, 2.05, 2.16 and 2.41 Å; nearest metal Zn at 2.81 Å", "initial-state_shift_in_r²SCAN_eV": 0.14, "shift_with_the_hole_eV": {"r²SCAN": 0.15, "LAK": 0.16, "HSE06": 0.16}}, {"line": "Zn 2p of atom 59", "neighbours": "O at 1.93, 1.94, 2.04 and 2.10 Å; nearest metal Zn at 2.79 Å", "initial-state_shift_in_r²SCAN_eV": 0.04, "shift_with_the_hole_eV": {"r²SCAN": 0.03, "LAK": 0.02, "HSE06": 0.03}}, {"line": "O 1s of atom 78", "neighbours_(and_how_many_O_each_metal_has)": "Zn at 1.95 Å (4 O), Zn at 2.01 Å (4 O), Zn at 2.01 Å (4 O), In at 2.19 Å (5 O)", "initial-state_shift_in_r²SCAN_eV": 0.08, "shift_with_the_hole_eV": {"r²SCAN": 0.08, "LAK": 0.07, "HSE06": 0.08}}, {"line": "O 1s of atom 86", "neighbours_(and_how_many_O_each_metal_has)": "Zn at 2.02 Å (5 O), Zn at 2.05 Å (5 O), In at 2.20 Å (6 O), In at 2.26 Å (5 O)", "initial-state_shift_in_r²SCAN_eV": -0.13, "shift_with_the_hole_eV": {"r²SCAN": -0.24, "LAK": -0.22, "HSE06": -0.22}}, {"line": "O 1s of atom 93", "neighbours_(and_how_many_O_each_metal_has)": "Zn at 1.95 Å (4 O), Zn at 1.96 Å (4 O), Zn at 2.06 Å (4 O), Zn at 2.10 Å (4 O)", "initial-state_shift_in_r²SCAN_eV": 0.38, "shift_with_the_hole_eV": {"r²SCAN": 0.34, "LAK": 0.35, "HSE06": 0.34}}, {"line": "O 1s of atom 95", "neighbours_(and_how_many_O_each_metal_has)": "Zn at 1.84 Å (4 O), Zn at 1.96 Å (4 O), Zn at 2.00 Å (5 O), In at 2.54 Å (5 O)", "initial-state_shift_in_r²SCAN_eV": -0.28, "shift_with_the_hole_eV": {"r²SCAN": -0.26, "LAK": -0.27, "HSE06": -0.29}}, {"line": "O 1s of atom 125", "neighbours_(and_how_many_O_each_metal_has)": "Zn at 1.92 Å (4 O), Zn at 1.94 Å (4 O), Zn at 1.96 Å (4 O), Zn at 2.02 Å (4 O)", "initial-state_shift_in_r²SCAN_eV": 0.07, "shift_with_the_hole_eV": {"r²SCAN": 0.22, "LAK": 0.21, "HSE06": 0.19}}, {"line": "O 1s of atom 128", "neighbours_(and_how_many_O_each_metal_has)": "Zn at 1.94 Å (4 O), Zn at 2.00 Å (4 O), Zn at 2.09 Å (5 O), In at 2.17 Å (5 O)", "initial-state_shift_in_r²SCAN_eV": 0.2, "shift_with_the_hole_eV": {"r²SCAN": 0.16, "LAK": 0.16, "HSE06": 0.17}}, {"line": "O 1s of atom 136", "neighbours_(and_how_many_O_each_metal_has)": "Zn at 1.97 Å (4 O), Zn at 2.04 Å (4 O), Zn at 2.11 Å (4 O), In at 2.11 Å (5 O)", "initial-state_shift_in_r²SCAN_eV": 0.58, "shift_with_the_hole_eV": {"r²SCAN": 0.56, "LAK": 0.59, "HSE06": 0.6}}, {"line": "O 1s of atom 148", "neighbours_(and_how_many_O_each_metal_has)": "Zn at 1.91 Å (4 O), Zn at 2.00 Å (4 O), Zn at 2.01 Å (4 O), Zn at 2.05 Å (4 O)", "initial-state_shift_in_r²SCAN_eV": -0.26, "shift_with_the_hole_eV": {"r²SCAN": -0.21, "LAK": -0.23, "HSE06": -0.24}}], "initial-state_shifts_of_all_its_atoms_in_r²SCAN_eV": {"In": {"atoms": 12, "standard_deviation": 0.41, "least": -0.76, "most": 0.59, "mean_by_neighbours,_where_three_or_more_have_them": {"the 8 with 5 O": 0.16, "the 4 with 6 O": -0.32}}, "Zn": {"atoms": 60, "standard_deviation": 0.3, "least": -0.6, "most": 1.03, "mean_by_neighbours,_where_three_or_more_have_them": {"the 47 with 4 O": 0.04, "the 12 with 5 O": -0.23}}, "O": {"atoms": 78, "standard_deviation": 0.33, "least": -0.77, "most": 0.79, "mean_by_neighbours,_where_three_or_more_have_them": {"the 8 with In2Zn2": 0.04, "the 35 with InZn3": 0.09, "the 28 with Zn4": -0.08}}}, "mean_binding_energy_of_O_1s_less_a_metal_line's,_less_the_same_in_its_crystalline_oxide_eV": {"In 3d, against In₂O₃": {"r²SCAN": -0.11, "LAK": -0.11, "HSE06": -0.16}, "Zn 2p, against ZnO": {"r²SCAN": -0.46, "LAK": -0.49, "HSE06": -0.43}}, "mean_seconds_for_one_hole_on_16_vCPUs,_with_the_last_two_starting_from_r²SCAN's_orbitals": {"the start in PBEsol": 177, "r²SCAN": 273, "LAK": 417, "HSE06": 1951}, "run_times": ["r²SCAN ground state, with core levels and field gradients, in VASP (150 atoms): 463 s on 16 vCPUs (Intel Xeon).", "single points with a core hole in r²SCAN, then LAK, then HSE06, in VASP, 12 runs (150 atoms): 2,164 to 4,042 s each on 16 vCPUs (AMD EPYC, Intel Xeon).", "LAK ground state, with core levels and field gradients, in VASP (150 atoms): 418 s on 16 vCPUs (Intel Xeon).", "HSE06 ground state, with core levels and field gradients, in VASP (150 atoms): 2,088 s on 16 vCPUs (Intel Xeon)."]}